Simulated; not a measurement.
{"formula": "GdOF", "space_group": "P4/nmm", "property": "band gap", "method": {"name": "HSE06, without phonons or spin–orbit coupling", "program": "dft", "known_error": "In our tests on 19 crystals other than halides to which it gave over 6 eV, HSE06 missed the measured gap, mostly an edge of absorption, by 0.65 eV on average, and was usually too narrow."}, "notes": ["HSE06's band edges were sought on its k-mesh, at points where the ground state's bands lie at or near their edges, and where its own levels pointed to a narrower gap. So a place that symmetry doesn't fix is usually taken from those bands, and is only rough.", "HSE06 with spin–orbit coupling isn't set up here for magnets.", "Coordinates of k are in the reciprocal axes of the conventional cell.", "The remaining notes are on the crystal's structure and ground state.", "r²SCAN can choose the wrong magnetic order, or give one to a crystal that really has none."], "structure": {"origin_choice": 2, "cell": {"a": 3.894, "c": 5.553}, "sites": [["Gd", "2c", 0.25, 0.25, 0.2129], ["O", "2a", 0.75, 0.25, 0], ["F", "2b", 0.75, 0.25, 0.5]], "relaxed_in": "r²SCAN", "starting_structure": "a calculated one from the Alexandria database"}, "values": {"band_gap_eV": 6.42, "gap_type": "indirect", "valence_top_at": "near k = (0.25, 0.25, 0.5)", "conduction_bottom_at": "Γ", "least_direct_gap_eV": 6.67, "least_direct_gap_at": "Γ", "band_gap_with_spin_orbit_eV": null}, "ground_state": {"method": "r²SCAN", "program": "dft", "energy_above_hull_meV_per_atom": 9, "band_gap_eV": 4.71, "magnetic_order": "antiferromagnetic"}, "notes_on_the_results": {"notes": ["The remaining notes are on the crystal's structure and ground state.", "The crystal lies 9 meV per atom above another structure of this formula, one from the Materials Project in space group R-3m."]}, "run_times": {"this_property": ["HSE06 single point with band energies (6 atoms, 64 k-points, bands at 2 k-points, spin-polarised): 17 s on 16 vCPUs (Intel Xeon)."]}}